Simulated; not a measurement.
{"formula": "SrRhPtGa2", "space_group": "I-4m2", "property": "Bader charges", "method": {"name": "r²SCAN, with Bader's analysis of the density", "program": "our DFT code", "known_error": "In our tests on over 100 crystals, our DFT code's and VASP's mean charges of an element differed by 0.01 e in the median, and by about 0.3 e at most, in perchlorates, where our DFT code's match a calculation with all the electrons."}, "notes": ["A Bader charge is not an oxidation state: in a salt it's usually smaller, and in an alloy it also counts how the atoms share the space.", "Our own script averages the atoms' charges, and gives any maximum of the density on a bond between two like atoms of a non-metal or metalloid to those atoms.", "Electrons between the atoms, as in an electride, count as an atom's unless the density has a maximum there.", "The values leave out spin–orbit coupling."], "structure": {"cell": {"a": 4.251, "c": 10.72}, "sites": [["Sr", "2a", 0, 0, 0], ["Rh", "2c", 0, 0.5, 0.25], ["Pt", "2d", 0, 0.5, 0.75], ["Ga", "4e", 0, 0, 0.3704]], "relaxed_in": "r²SCAN", "starting_structure": "a calculated one from the Alexandria database"}, "values": {"mean_charges_e": {"Sr": 1.41, "Rh": -0.63, "Pt": -1.09, "Ga": 0.16}, "mean_basin_volumes_Å3": {"Sr": 18.1, "Rh": 20.7, "Pt": 24.0, "Ga": 17.0}}, "ground_state": {"method": "r²SCAN", "program": "our DFT code", "energy_above_hull_meV_per_atom": 32, "magnetic_order": "none"}, "run_times": {"this_property": ["Our DFT code, r²SCAN single point with Bader charges (5 atoms, 864 k-points): 15 s on 4 vCPUs (AMD EPYC)."]}}